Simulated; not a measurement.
{"formula": "Ag5CuCl8", "space_group": "I-4", "property": "magnetic ordering temperature, exchange couplings and magnons", "method": {"name": "r²SCAN linear response, with a classical Monte Carlo", "program": "The DFT code and UppASD 6.0.2"}, "notes": ["These values belong to the calculated collinear order, which may well not be the real one, and another order would have others.", "The spins are turned slightly, with all the electrons free to relax, and the energy is mapped on E = −Σ J e·e over pairs of unit vectors, so a positive J favours parallel spins.", "The response leaves out the U with which the crystal was relaxed.", "The Curie–Weiss temperature is much rougher than an ordering temperature, and can have the wrong sign where couplings compete.", "A coupling's neighbours are the number of such pairs that an atom of its first site has, on average.", "An element's sites are numbered as they come in the structure.", "The remaining notes are on the crystal's structure and ground state.", "r²SCAN+U+rVV10 can choose the wrong magnetic order, or give one to a crystal that really has none."], "caution": "Some of these results are doubtful; see the notes after them.", "structure": {"cell": {"a": 8.794, "c": 8.012}, "sites": [["Ag", "2a", 0, 0, 0], ["Ag", "8g", 0.2076, 0.2615, 0.6077], ["Cu", "2c", 0, 0.5, 0.25], ["Cl", "8g", 0.0285, 0.2539, 0.3376], ["Cl", "8g", 0.054, 0.2712, 0.8859]], "relaxed_in": "r²SCAN+U+rVV10 (U = 3 eV on Cu)", "starting_structure": "a calculated one from the Alexandria database"}, "values": {"curie_temperature_K": 21, "mean_field_temperature_K": 25, "curie_weiss_temperature_K": 25, "model_keeps_the_order": true, "magnon_bandwidth_meV": 12, "mean_spins_with_what_they_induce_μB": {"Cu": 1.5}, "chief_couplings": [{"pair": "Cu–Cu", "distance_Å": 7.4, "neighbours": 8, "J_meV": 0.5}, {"pair": "Cu–Cu", "distance_Å": 8.01, "neighbours": 2, "J_meV": 0.15}, {"pair": "Cu–Cu", "distance_Å": 8.79, "neighbours": 4, "J_meV": 0.26}, {"pair": "Cu–Cu", "distance_Å": 11.9, "neighbours": 8, "J_meV": 0.05}, {"pair": "Cu–Cu", "distance_Å": 12.44, "neighbours": 4, "J_meV": 0.04}, {"pair": "Cu–Cu", "distance_Å": 14.47, "neighbours": 16, "J_meV": 0.02}]}, "ground_state": {"method": "r²SCAN+U+rVV10", "program": "dft", "energy_above_hull_meV_per_atom": 37, "magnetic_order": "ferromagnetic"}, "notes_on_the_results": {"notes": ["An oxide or a halide without a gap is often a false metal, whose couplings can be far from the real crystal's.", "In this calculation it is a metal. The moment on Cl1 (0.10 μB) counts as induced, and not as a spin. Induced moments are by Hirshfeld's partitioning.", "All of one atom's couplings add up to: Cu +6.43 meV. The model fades them out between 12 and 24 Å, and each sum is of the faded ones, though the chief couplings are given whole.", "In the model this order is stable against every small turn, so no spiral, canting or other order lies lower.", "The magnons are from linear spin-wave theory without anisotropy, and the stiffness D of ħω = Dq² is 114 meV Å², the geometric mean of three principal values that run from 93 to 130. That is an exchange stiffness A of 0.22 pJ/m. But the long waves depend too much on distant couplings for that to be given as a value. The higher magnons would be broadened by the electrons' spin flips.", "The response is on a k-mesh of 343 points, with a smearing of 0.1 eV.", "A metal's distant couplings converge slowly. In our test on 142 metals of up to 16 atoms, by the force theorem, a k-mesh 1.5 times as fine, with the couplings faded out by 36 Å, changed the mean-field temperature by a median 1%. It changed those stiffnesses and magnon speeds that we would give as values by a median 3%, and one in ten by over 14%, and it reversed the order's stability against small turns in 9 of the metals.", "The remaining notes are on the crystal's structure and ground state.", "The ground state's Fermi level lies about 0.3 eV below a gap of about 2.2 eV, with 2 holes between them for every 14 atoms.", "The crystal comes out as a metal with its U, which suits insulators: a U favours moments, and an order of charges or orbitals that would open a gap can be missed."]}, "run_times": {"this_property": ["r²SCAN single point (14 atoms, 45 k-points, spin-polarised, light settings): 50 s on 4 vCPUs (Intel Xeon).", "r²SCAN single point with exchange couplings (14 atoms, 7×7×7 k-mesh, spin-polarised): 7.1 min on 16 vCPUs (Intel Xeon).", "UppASD, classical Heisenberg Monte Carlo temperature scan with the model's ground state and spin waves (1 spin and 88 couplings per cell, supercells of some thousands of spins): 3.0 min on 2 vCPUs (AMD EPYC).", "Together these used 2.0 vCPU-hours."]}}